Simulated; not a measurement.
{"formula": "CaRhO3", "space_group": "Cmcm", "property": "vacancy", "of": {"defect": "Rh vacancy", "charge": 0}, "method": {"name": "r²SCAN supercell, relaxed in a fixed cell", "program": "dft", "known_error": "In 25 pure metals the vacancy's energy was 0.3 eV from the measured one on average and up to 1.1 eV off; no alloy or metallic compound was checked, and of magnetic compounds only two oxides, whose O vacancies were 0.3 and 0.9 eV too high."}, "notes": ["It is in a ferromagnetic supercell of 60 atoms that repeats every 9.3 Å.", "In the compound the chemical potential of Rh is at most its element's, and wherever it is lower, the vacancy costs less by as much.", "The remaining notes are on the crystal's structure and ground state.", "Without a U, r²SCAN can turn an insulating oxide or halide with moments into a metal.", "r²SCAN can give a metal moments that are too large, or that the real one lacks, and can choose the wrong order."], "caution": "The crystal's structure or ground state is in some doubt; see the notes after the results.", "values": {"formation_energy_with_its_atom_put_in_its_element_eV": 4.63, "the_same_with_no_atom_moved_eV": 7.17, "element_as": "fcc Rh (space group Fm-3m)", "change_of_net_moment_muB": 3.0}, "structure": {"cell": {"a": 3.107, "b": 9.788, "c": 7.288}, "sites": [["Ca", "4c", 0, 0.2504, 0.25], ["Rh", "4a", 0, 0, 0], ["O", "4c", 0, 0.9244, 0.25], ["O", "8f", 0, 0.3732, 0.5522]], "relaxed_in": "r²SCAN", "starting_structure": "a calculated one from the Materials Project"}, "ground_state": {"method": "r²SCAN", "program": "dft", "energy_above_hull_meV_per_atom": 0, "magnetic_order": "ferromagnetic", "kind_of_order_is_decided_in_this_method": false}, "notes_on_the_results": {"notes": ["Relaxing moves the nearest atoms: 6 O by 0.03 to 0.29 Å outwards. The distances that shorten by 0.4 Å or more, to under 3.6 Å, are 2 Ca–O from 3.19 to 2.79 Å.", "A learned potential (PET-OMat) gave DFT its first guess, and found no other low minimum by pushing the atoms around this vacancy. From the undistorted crystal, DFT reached the same energy.", "The remaining notes are on the crystal's structure and ground state.", "The magnetic order is undecided, since the lowest states are too close to rank with confidence.", "The ground state leaves out spin–orbit coupling, which is strong on Rh, and can change or remove the moments, and with them the order and any gap."]}, "run_times": {"this_property": ["The learned potential PET-OMat, relaxations of a supercell with a vacancy (59 atoms, 1 defect position): 34 s on 16 vCPUs (AMD EPYC).", "r²SCAN relaxation in a fixed cell, 3 runs (3×3×3 k-mesh, spin-polarised): from 36 s (59 atoms, 6 steps) to 58 s (59 atoms, 7 steps) on 16 vCPUs (AMD EPYC), summing to 2.4 min.", "r²SCAN single point, 3 runs (spin-polarised): from 42 s (59 atoms, 3×3×3 k-mesh) to 2.5 min (59 atoms, 240 k-points) on 16 vCPUs (AMD EPYC), summing to 4.3 min.", "r²SCAN single point (10 atoms, 162 k-points, spin-polarised): 14 s on 4 vCPUs (AMD EPYC).", "Together these used 2.0 vCPU-hours.", "Its runs, timed or not, include those on the perfect crystal, but not any shared ones behind its element's energy."]}}